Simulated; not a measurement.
{"formula": "Pd3Au2Sn2", "space_group": "R-3m", "property": "Mössbauer parameters", "of": {"nucleus": "197Au"}, "method": {"name": "r²SCAN", "program": "dft", "known_error": "Those of linear gold(I) were 11 to 38% too small, and those of square-planar gold(III) up to 1.9 mm/s off, most of all where the measured one is near zero."}, "notes": ["Spin–orbit coupling is left out, which can move the gradients at and beside Au and Sn. In our tests it moved some heavy elements' by next to nothing, and Bi's in Bi₂Se₃ by over half."], "values": {"sites": {"Au": {"isomer_shift_mm_per_s": null, "quadrupole_splitting_mm_per_s": -1.11, "Vzz_1e21_V_per_m2": -10.5, "asymmetry": 0.0, "Vzz_axis": "along c (towards a neighbouring Pd)"}}}, "structure": {"cell": {"a": 4.53, "c": 21.079}, "sites": [["Pd", "3a", 0, 0, 0], ["Pd", "6c", 0, 0, 0.2699], ["Au", "6c", 0, 0, 0.1356], ["Sn", "6c", 0, 0, 0.4021]], "relaxed_in": "r²SCAN", "starting_structure": "a calculated one from the Alexandria database"}, "ground_state": {"method": "r²SCAN", "program": "dft", "energy_above_hull_meV_per_atom": 65, "magnetic_order": "none"}, "notes_on_the_results": {"notes": ["The parameters are for atoms at rest. Velocities are for the γ ray of 77.3 keV. The splitting has the sign of eQVzz, for the ground level's tabulated quadrupole moment Q of +547 mb (Stone, IAEA, INDC(NDS)-0833, 2021).", "At Au the isomer shift comes out as −0.09 mm/s.", "By Löwdin's projections in the DFT code, Au's d orbitals hold 9.72 electrons, and dxy + dx²−y² − (dxz + dyz)/2 − dz² is −0.02, with z along the axis of Vzz. These counts move charge from anions to cations, so they compare only between sites with like neighbours, and to about 0.03 electron. A positive imbalance makes Vzz more positive, but uneven p orbitals, which aren't counted, often outweigh it.", "The isomer shift is against a source in Pt, from the density at the nucleus by a straight line that is fitted to the measured shifts of 12 sites. It misses those by nearly a fifth of their range, so the shift isn't given as a value.", "The remaining notes are on the crystal's structure and ground state.", "The crystal's relaxation began in space group C2/m with 7 atoms in the primitive cell, and ended within 0.03 Å of the higher symmetry of space group R-3m."]}, "run_times": {"this_property": ["r²SCAN single point with electric field gradients (7 atoms, 3,240 k-points): 47 s on 16 vCPUs (Intel Xeon).", "r²SCAN single point with electric field gradients on a coarser k-mesh as a check (7 atoms, 1,536 k-points): 2.5 min on 4 vCPUs (Intel Xeon).", "r²SCAN single point (7 atoms, 726 k-points): 14 s on 16 vCPUs (Intel Xeon).", "Together these used 26 vCPU-minutes."]}}